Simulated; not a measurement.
{"formula": "CsK2Fe3(P2O7)2Cl", "space_group": "P-1", "property": "relaxed structure and formation energy", "method": {"name": "r²SCAN+U (U = 2.5 eV on Fe)", "program": "dft", "known_error": "On oxides and halides with a U in our tests, it missed measured formation enthalpies by 0.03 eV per atom and volumes by 1% on average. Its competing phases and elements may have used any of our builds. Put on one zero, their energies agreed within 0.13 meV per atom in nine of ten, but about one magnetic run in fifty ended in another state."}, "notes": ["A learned potential took the relaxation's first steps, and DFT finished it. No distortion of lower symmetry was looked for, except any that an order of spins or orbitals brings, so the crystal may be unstable against one.", "The hull is built from a list of measured and predicted phases of these elements, in the same method. Most of those were relaxed by a learned potential and then loosely by DFT, which in a few left the potential's cell as it was.", "The energies of the metals with a U, and of O₂, F₂ and Cl₂, each have a shift that is fitted to measured formation enthalpies.", "A label such as Fe1 counts that element's sites, in the structure's order.", "Our list of phases has no other structure of this formula, so none was compared.", "Its gap is called direct or indirect in the zone of the magnetic cell, which is twice as large as the crystal's primitive cell and folds its bands.", "In our tests on oxides, the gap in r²SCAN with a U missed measured ones by 0.5 eV on average, and was about as often too wide as too narrow.", "r²SCAN+U can choose the wrong magnetic order, or give one to a crystal that really has none."], "caution": "Some of these results are doubtful; see the notes after them.", "structure": {"cell": {"a": 5.331, "b": 7.61, "c": 9.647, "alpha": 79.94, "beta": 76.11, "gamma": 89.6}, "sites": [["Cs", "1a", 0, 0, 0], ["K", "2i", 0.1472, 0.5907, 0.6699], ["Fe", "1e", 0.5, 0.5, 0], ["Fe", "2i", 0.1714, 0.1093, 0.588], ["P", "2i", 0.3671, 0.7107, 0.2988], ["P", "2i", 0.4152, 0.0936, 0.2513], ["O", "2i", 0.0844, 0.6986, 0.3836], ["O", "2i", 0.1713, 0.0866, 0.3763], ["O", "2i", 0.3397, 0.9089, 0.6925], ["O", "2i", 0.4067, 0.9054, 0.1931], ["O", "2i", 0.4192, 0.2315, 0.1203], ["O", "2i", 0.425, 0.5752, 0.2], ["O", "2i", 0.4513, 0.2916, 0.6017], ["Cl", "1c", 0, 0.5, 0]], "relaxed_in": "r²SCAN+U (U = 2.5 eV on Fe)", "before_relaxation": {"source": "a measured one from the Crystallography Open Database", "space_group": "P-1", "cell": {"a": 5.312, "b": 7.613, "c": 9.67, "alpha": 79.41, "beta": 76.04, "gamma": 89.66}, "sites": [["Cs", "1a", 0, 0, 0], ["K", "2i", 0.1435, 0.5895, 0.6717], ["Fe", "1e", 0.5, 0.5, 0], ["Fe", "2i", 0.1753, 0.1105, 0.5866], ["P", "2i", 0.3669, 0.7148, 0.2971], ["P", "2i", 0.4146, 0.0967, 0.2521], ["O", "2i", 0.0853, 0.7017, 0.3838], ["O", "2i", 0.1722, 0.0887, 0.3769], ["O", "2i", 0.339, 0.9076, 0.6918], ["O", "2i", 0.405, 0.9113, 0.1933], ["O", "2i", 0.4201, 0.2374, 0.1234], ["O", "2i", 0.4225, 0.5828, 0.198], ["O", "2i", 0.4493, 0.2905, 0.6058], ["Cl", "1c", 0, 0.5, 0]]}}, "values": {"formation_energy_eV_per_atom": -2.336, "energy_above_hull_meV_per_atom": 0, "band_gap_eV": 3.22, "gap_is_direct": true, "least_direct_gap_eV": 3.22, "density_g_per_cm3": 3.38, "volume_Å3_per_atom": 14.96, "magnetic_order": "antiferromagnetic", "kind_of_order_is_decided_in_this_method": true, "net_moment_μB_per_formula_unit": 0.0, "dimensions_of_bonding": 3, "is_polar": false, "nearest_neighbours_Å": {"P–O": 1.49, "Fe–O": 2.0, "Fe–Cl": 2.67, "K–O": 2.7, "Cs–O": 3.18}, "neighbours": {"Cs": "10 O at 3.18 to 3.60 Å, 2 Fe at 3.80 Å and 2 Cl at 3.80 Å [4 more O at 4.11 to 4.12 Å]", "K": "8 O at 2.70 to 3.18 Å and 1 Cl at 3.05 Å [1 more O at 3.61 Å]", "Fe1": "4 O (2 at 2.06 and 2 at 2.16 Å) and 2 Cl at 2.67 Å [FeO₄Cl₂ octahedron, angles 85 to 95°]", "Fe2": "5 O at 2.00 to 2.29 Å", "P1 and P2": "4 O at 1.49 to 1.63 Å", "O1 and O7": "1 P at 1.52 to 1.53 Å, 1 Fe at 2.00 to 2.09 Å (P–O–Fe 130 to 133°) and 2 K at 2.72 to 2.96 Å", "O2": "1 P at 1.54 Å, 2 Fe at 2.08 and 2.29 Å and 1 K at 3.01 Å", "O3": "1 P at 1.53 Å, 1 Fe at 2.01 Å (P–O–Fe 131°), 1 K at 2.70 Å and 1 Cs at 3.27 Å", "O4": "2 P at 1.63 Å (124° apart) and 2 Cs at 3.18 and 3.28 Å", "O5": "1 P at 1.49 Å, 1 Fe at 2.16 Å (P–O–Fe 151°) and 2 Cs at 3.38 and 3.60 Å", "O6": "1 P at 1.50 Å, 1 Fe at 2.06 Å (P–O–Fe 153°) and 2 K at 3.02 and 3.18 Å", "Cl": "2 Fe at 2.67 Å (180° apart), 2 K at 3.05 Å and 2 Cs at 3.80 Å"}, "shortest_distances_of_other_pairs_Å": {"Fe–Fe": 3.39, "K–P": 3.45, "Cs–P": 3.61, "K–Fe": 3.78}, "lowest_mixture_of_other_formulas": [{"formula": "K2FeP2O7", "space_group": "P-42_1m", "share_of_atoms": 0.48, "formation_energy_eV_per_atom": -2.431, "structure_is_from": "OQMD"}, {"formula": "Fe2P2O7", "space_group": "P2_1/c", "share_of_atoms": 0.44, "formation_energy_eV_per_atom": -2.231, "structure_is_from": "the Materials Project"}, {"formula": "CsCl", "space_group": "Pm-3m", "share_of_atoms": 0.08, "formation_energy_eV_per_atom": -2.236, "structure_is_from": "the Materials Project"}], "energy_above_that_mixture_meV_per_atom": -9}, "measured": ["Measured at an unlisted temperature: a = 5.312 Å, b = 7.613 Å, c = 9.670 Å, α = 79.41°, β = 76.04° and γ = 89.66° (Gao et al., Inorganic Chemistry, 2014; COD 4341744). The relaxed volume is 0.3% larger. In the measured cell, the relaxed fractional coordinates put every atom within 0.06 Å of its measured place.", "Measured: volume 14.91 Å³/atom (293 K, diffraction)."], "notes_on_the_results": {"notes": ["Through its 4 O and 2 Cl, Fe1 shares corners with 2 Fe (Fe–Cl–Fe 180°) and 4 P. Through its 5 O, Fe2 shares an edge with 1 Fe, and corners with 5 P. Through its 4 O, P1 shares corners with 3 Fe and 1 P (P–O–P 124°). Through its 4 O, P2 shares corners with 4 Fe and 1 P (P–O–P 124°). That count leaves out Cs and K.", "The formation energy is relative to bcc Cs, bcc K, Fe's fitted energy, black P (measured enthalpies usually start from red P or else from white P, which lies higher), O₂'s fitted energy and Cl₂'s fitted energy.", "The relaxed crystal is itself among the listed phases, and the Materials Project or the COD lists a sample in its space group.", "Occupations of the d shells' natural orbitals, out of 1 for each spin, with U = 2.5 eV on Fe: Fe1, majority 1.00 × 3, 0.99 × 2 and minority 0.99, 0.10, 0.06, 0.03 × 2; Fe2, majority 1.00 × 3, 0.99 × 2 and minority 0.98, 0.11, 0.06, 0.05, 0.03.", "The electrons with a U may settle in several states, and this is the lowest that a search found in this cell."]}, "run_times": {"relaxation_and_ground_state": ["The learned potential PET-OMat, first guess at the structure, which DFT may not use (25 atoms): 7 s on 4 vCPUs (Intel Xeon).", "r²SCAN+U single point, 29 runs (spin-polarised): from 14 s (25 atoms, 30 k-points, light settings) to 1.7 min (50 atoms, 64 k-points) on 16 vCPUs (AMD EPYC), summing to 13 min.", "r²SCAN+U single point (25 atoms, 30 k-points, light settings): 18 s on 4 vCPUs (AMD EPYC).", "r²SCAN+U search for the lowest filling of the orbitals (25 atoms, 12 k-points, spin-polarised, light settings): 7.4 min on 4 vCPUs (AMD EPYC).", "r²SCAN+U search for the lowest filling of the orbitals (50 atoms, 6 k-points, spin-polarised, light settings): 51 s on 16 vCPUs (AMD EPYC).", "r²SCAN+U relaxation (25 atoms, 24 k-points, spin-polarised, 7 steps): 28 s on 16 vCPUs (AMD EPYC).", "r²SCAN+U single point with band energies, 2 runs (50 atoms, 64 k-points, spin-polarised): 2.4 min (bands at 31 k-points) and 2.8 min (bands at 64 k-points) on 16 vCPUs (AMD EPYC).", "Together these used 5.7 vCPU-hours."]}}